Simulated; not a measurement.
{"formula": "BaCaAs2", "space_group": "P-6m2", "property": "electronic permittivity and Born charges", "method": {"name": "HSE06 perturbation theory, with the ions held, on the structure from r²SCAN+rVV10", "program": "dft", "known_error": "In our tests of HSE06 on 19 crystals without moments, the electronic permittivity was typically 2% from the measured one, and at worst 35% too low."}, "notes": ["The indices and the reflectance, at normal incidence, hold well below the gap and above the vibrations, and the polarisability is by Clausius and Mossotti's relation. A single permittivity is a mean over directions, and the single index and the reflectance follow from the mean electronic permittivity. The principal indices are listed lowest first, and the birefringence is their spread.", "Tensors have x along a and y in the plane of a and b, and a Born tensor is that of the atom at its site's listed position, with a row for each direction of the field.", "The structure's stability wasn't tested in HSE06."], "caution": "Some of these results are doubtful; see the notes after them.", "structure": {"cell": {"a": 4.751, "c": 6.362}, "sites": [["Ba", "1a", 0, 0, 0], ["Ca", "1d", "1/3", "2/3", 0.5], ["As", "2i", "2/3", "1/3", 0.3019]], "relaxed_in": "r²SCAN+rVV10", "starting_structure": "a calculated one from the Open Quantum Materials Database"}, "values": {"electronic_permittivity": 7.11, "refractive_index": 2.67, "principal_refractive_indices": [2.464, 2.464, 3.033], "birefringence": 0.569, "reflectance_below_the_gap": 0.207, "electronic_polarisability_Å3_per_formula_unit": 19.9, "electronic_permittivity_tensor": [[6.07, 0, 0], [0, 6.07, 0], [0, 0, 9.2]], "born_charges_e": [{"site": "Ba", "mean": 2.57, "tensor": [[2.16, 0, 0], [0, 2.16, 0], [0, 0, 3.38]]}, {"site": "Ca", "mean": 1.74, "tensor": [[2.07, 0, 0], [0, 2.07, 0], [0, 0, 1.09]]}, {"site": "As", "mean": -2.15, "tensor": [[-2.11, 0, 0], [0, -2.11, 0], [0, 0, -2.24]]}]}, "ground_state": {"method": "r²SCAN+rVV10", "program": "dft", "energy_above_hull_meV_per_atom": 2, "magnetic_order": "none"}, "notes_on_the_results": {"notes": ["Where the gap without exact exchange is narrow or closed, as it is here, HSE06's electronic permittivity can be far off.", "The remaining notes are on the crystal's structure and ground state.", "In r²SCAN+rVV10, a gap as narrow as this crystal's is often half the real one, or less."]}, "run_times": {"this_property": ["HSE06 single point (4 atoms, 100 k-points): 12 s on 16 vCPUs (AMD EPYC).", "HSE06 DFPT permittivity and Born charges with their ground state (4 atoms, 100 k-points, 1,152-point k-mesh for the field's response in a reduced basis, 18-point k-mesh for the exact exchange in that response): 8.2 min on 16 vCPUs (AMD EPYC).", "Together these used 2.2 vCPU-hours."]}}